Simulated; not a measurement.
{"formula": "Na2U2O5F2", "space_group": "I4/mmm", "property": "magnetic ground state among collinear orders", "method": {"name": "r²SCAN+U (U = 1 eV on uranium)", "program": "dft", "known_error": "On oxides and halides of Ce and uranium we have tested it on only two measured magnets, which are too few to give its error."}, "notes": ["The moments are spins alone, and a site's is that within a sphere whose radius is about 0.4 of its atom's shortest bond.", "The values with spin–orbit coupling rest on a further run, with no atom moved and the spins started along c. All the others leave it out. A small change in an actinide's spin doesn't show that the coupling matters little.", "The moments on uranium are the spins alone, without the orbital moment, which opposes the spin and is usually as large or larger. The real moments on uranium, and their order, may be quite different, or they may vanish.", "In our tests on UO₂, CeO₂ and CeF₃, the gap in r²SCAN+U was about 1 to 3 eV too narrow (against the measured gaps in Chen and Kaltsoyannis, J. Phys. Chem. C 126, 11426, 2022; Lukens et al., Chemical Science, 2023; and Itoh et al., Journal of Luminescence, 2009).", "With spin–orbit coupling a gap in r²SCAN+U is usually too narrow, so it needn't be nearer the real one than the gap without."], "caution": "Some of these results are doubtful; see the notes after them.", "values": {"magnetic_order": "antiferromagnetic", "kind_of_order_is_decided_in_this_method": true, "net_moment_μB_per_formula_unit": 0.0, "site_moments_μB": {"U": [0.9, -0.9]}, "with_spin_orbit": {"sizes_of_spin_moments_μB": {"U": 0.83}}, "without_it_on_the_same_k_points": {"sizes_of_spin_moments_μB": {"U": 0.9}}, "list_of_orders": [{"order": "the ground state's order (spins opposed in all of the U–U pairs at 4.19 Å, all at 4.23 Å and half at 6.80 Å)", "energy_meV_per_magnetic_atom": -9.6}, {"order": "spins opposed in none of the U–U pairs at 4.19 Å, all at 4.23 Å and half at 6.80 Å", "energy_meV_per_magnetic_atom": -7.3}, {"order": "spins opposed in all of the U–U pairs at 4.19 Å, half at 4.23 Å and half at 6.80 Å", "energy_meV_per_magnetic_atom": -6.0}, {"order": "spins opposed in none of the U–U pairs at 4.19 Å, half at 4.23 Å and half at 6.80 Å", "energy_meV_per_magnetic_atom": -3.6}, {"order": "parallel spins", "energy_meV_per_magnetic_atom": 0}]}, "structure": {"cell": {"a": 4.231, "c": 20.581}, "sites": [["Na", "4e", 0, 0, 0.3163], ["U", "4e", 0, 0, 0.1017], ["O", "2a", 0, 0, 0], ["O", "8g", 0, 0.5, 0.1159], ["F", "4e", 0, 0, 0.2104]], "relaxed_in": "r²SCAN+U (U = 1 eV on uranium)", "starting_structure": "a calculated one from the Alexandria database"}, "ground_state": {"method": "r²SCAN+U", "program": "dft", "energy_above_hull_meV_per_atom": 64}, "notes_on_the_results": {"notes": ["By their coarse meshes of k-points, the list's energies can be several meV off.", "Spins are opposed in all of the U–U pairs at 4.19 Å and in all at 4.23 Å. The pairs that O bridges at over 140° are U–O–U at 4.19 Å (180°) and 4.23 Å (164°), all opposed.", "This is the lowest state found from nine collinear starts. The list's distances and energies, per U, are from rougher runs with fewer k-points, on the structure relaxed from parallel spins. With the full k-points, and relaxed only where that promised a gain, this state lies 9.6 meV per U below parallel spins. Relaxing this order promised next to no gain, so its structure is the one to which the parallel start relaxed. The list leaves out further states, from −2.4 up.", "The electrons with a U may settle in several states, and this is the lowest that a search found in this cell."]}}